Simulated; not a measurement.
{"formula": "K4Pa3ZrTe8", "space_group": "R-3m", "property": "electric field gradients and quadrupole couplings", "method": {"name": "r²SCAN+rVV10", "program": "dft", "known_error": "In our tests on 74 crystals, none a known magnet or with a U, 83 quadrupole couplings lay typically 10% from the measured ones, but small ones can be far off, and in four salts with nearly degenerate d orbitals Fe's Mössbauer splittings were mostly 1.6 to 3 times too large."}, "notes": ["The gradients are for atoms at rest. Vzz is the tensor's principal value of largest size. A coupling is the size of eQVzz/h, for the isotope's tabulated quadrupole moment Q (Stone, IAEA, INDC(NDS)-0833, 2021). A site's number counts its element's sites in the structure's order.", "Spin–orbit coupling is left out, which can move the gradients at and beside Pa and Te. In our tests it moved some heavy elements' by next to nothing, and Bi's in Bi₂Se₃ by over half.", "The gradients are those of the magnetic state, whose order, uneven filling of the orbitals or slight distortion can give a site a gradient or an asymmetry that the structure's symmetry forbids. Where it makes a site's atoms differ, the largest is given. An NQR line leaves out the hyperfine field of that order, which would split it.", "The remaining notes are on the crystal's structure and ground state.", "Few compounds of Pa have been made, so a missing competing phase is likelier than usual.", "A partly filled 5f shell has several states in r²SCAN, and a calculation can end in one that is up to 0.1 eV per atom above the lowest, with another gap and another ranking of the magnetic orders. In our tests, r²SCAN's volumes for metals with moments on uranium, plutonium or americium ran from 6% too small to 15% too large.", "The ground state's moments on protactinium are the spins alone, without the orbital moments that spin–orbit coupling brings. The real moments on protactinium, and their order, may be quite different, and in many such metals they vanish.", "DFT can miss strong correlation in the 5f bands of protactinium, so the real states at the Fermi level may be quite different.", "r²SCAN+rVV10 can give a metal moments that are too large, or that the real one lacks, and can choose the wrong order."], "caution": "Some of these results are doubtful; see the notes after them.", "values": {"sites": {"K1": {"Vzz_1e21_V_per_m2": -0.95, "asymmetry": 0.0, "Vzz_axis": "along c", "isotope": "39K", "quadrupole_coupling_size_MHz": 1.39, "highest_NQR_line_MHz": 0.695}, "K2": {"Vzz_1e21_V_per_m2": -1.07, "asymmetry": 0.33, "Vzz_axis": "along c", "isotope": "39K", "quadrupole_coupling_size_MHz": 1.56, "highest_NQR_line_MHz": 0.794}, "Pa": {"Vzz_1e21_V_per_m2": null}, "Zr": {"Vzz_1e21_V_per_m2": -2.43, "asymmetry": 0.0, "isotope": "91Zr", "quadrupole_coupling_size_MHz": 10.3, "highest_NQR_line_MHz": 3.1}, "Te1": {"Vzz_1e21_V_per_m2": -0.16, "asymmetry": 0.0}, "Te2": {"Vzz_1e21_V_per_m2": 8.23, "asymmetry": 0.12}}}, "structure": {"cell": {"a": 8.716, "c": 25.032}, "sites": [["K", "3a", 0, 0, 0], ["K", "9e", 0.5, 0, 0], ["Pa", "9d", 0.5, 0, 0.5], ["Zr", "3b", 0, 0, 0.5], ["Te", "6c", 0, 0, 0.2408], ["Te", "18h", 0.1611, 0.8389, 0.5716]], "relaxed_in": "r²SCAN+rVV10", "starting_structure": "a calculated one from the Alexandria database"}, "ground_state": {"method": "r²SCAN+rVV10", "program": "dft", "energy_above_hull_meV_per_atom": 38, "magnetic_order": "antiferromagnetic", "kind_of_order_is_decided_in_this_method": false}, "notes_on_the_results": {"notes": ["In 10²¹ V/m², Vzz comes out as −10.9 (asymmetry 0.25) at Pa. That isn't given as a value, since the f shell may be partly filled, and this calculation can't be relied on for which of its orbitals are filled.", "At Zr, Te1 and Te2, a coarser mesh of k-points may change the gradient by up to a quarter, or by 0.04 × 10²¹ V/m² where it is small.", "The remaining notes are on the crystal's structure and ground state.", "The magnetic order is undecided, since the lowest states are too close to rank with confidence.", "The Zr ions lie on a symmetry axis and, by a rough count from the net moment, may have their d level partly filled. Uniform strains that split it led to no clearly lower state, but no run started from a Jahn–Teller distortion that alternates from ion to ion. So r²SCAN+rVV10 could have missed a gap that needs such a distortion, or an order of the orbitals or charges."]}, "run_times": {"this_property": ["r²SCAN+rVV10 single point with electric field gradients, 2 runs (32 atoms, spin-polarised): 98 s (50 k-points) and 2.3 min (100 k-points) on 16 vCPUs (AMD EPYC)."]}}